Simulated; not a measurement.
{"material": "amorphous La₀.₉Mg₀.₁O₁.₄₅ on GaN", "family": "amorphous insulators on GaN and silicon carbide", "design": {"channel": "GaN", "host": "La", "guest": "Mg", "share": 0.1, "nitrogen": 0}, "what": "one periodic stack of amorphous La₀.₉Mg₀.₁O₁.₄₅ and GaN(0001), with two interfaces", "formula": "Ga120La36Mg4H18N120O67", "method": "Quenched from the melt with the learned potential PET-MAD, and partly relaxed in r²SCAN with the channel's inner planes held. The barriers use this stack's line-up, HSE06 edges for the channel, and dielectric-dependent PBE0 edges for the vibrating glass. The channel is two mirrored halves, whose backs are capped with hydrogen and face each other across a gap.", "check_against_measurements": {"summary": "Barriers for holes were compared with 18 photoemission values from three groups, mostly of simple oxides on GaN. A change of insulator within one group's values was 0.63 eV off, against 1.03 eV for predicting no change, but among the metal oxides alone it was hardly better than predicting no change. Barriers for electrons failed the same check (1.6 eV off, no better than no change), and oxynitrides, the interface's own dipole and the other properties are unchecked.", "properties": {"barrier for holes": {"bar": "missed, with an error in a change of 0.63 eV, where 0.5 was allowed and predicting no change gives 1.03", "least_change_taken_as_resolved": "0.65 eV"}}, "failed": {"barrier for electrons": "an error in a change of 1.63 eV, against a bar of 0.50 and 1.60 for predicting no change"}}, "known_limit": "Against 12 measured cases on GaN and SiC, ten of this method's conduction edges were within about 0.8 eV, as often high as low. MgO's was about 3 eV too low, and that of an oxide of Al and Ti 1.5 eV too high. So a change in the barrier for electrons between insulators was no better than predicting none.", "caveats": ["By our own rule, a cell is partly crystallised if its cations' strongest Bragg peak is over half a perfect crystal's. Glassy ones have 0.15 to 0.4 of it, and some lie between.", "The hybrid's gaps of these glasses can miss those of real films by about 2 eV either way. Silica's is 9.9 eV against a measured 8.9 (Afanas'ev and Stesmans, 2000), and MgO's barriers on GaN are 2.3 eV for holes and 0.1 for electrons, against a measured 1.2 and 2.8 (Supardan and colleagues, 2019)."], "against_photoemission": "This very pair wasn't compared. In the check's La₂O₃ on GaN, the barrier for holes is 0.97 eV below one group's measured value. This design may miss by another amount.", "quench_ps": 13.8, "partly_crystallised": false, "strongest_bragg_peak_of_the_cations": 0.329, "barriers_ev": {"electrons": 1.793, "holes": 0.22}, "r2scan_gap_at_one_k_point_ev": 2.098, "largest_force_left_ev_angstrom": 0.155, "structure_from_learned_potential": {"lattice_angstrom": [[9.567, 5.524, 0.0], [-9.567, 5.524, 0.0], [0.0, 0.0, 47.757]], "sites_fractional": [["Ga", 0.9961, 0.4942, 0.5793], ["Ga", 0.1648, 0.8304, 0.5906], ["Ga", 0.003, 0.9972, 0.5915], ["Ga", 0.1641, 0.3388, 0.5886], ["Ga", 0.3303, 0.6622, 0.5854], ["Ga", 0.337, 0.1695, 0.5902], ["Ga", 0.4962, 0.5052, 0.5877], ["Ga", 0.6743, 0.8372, 0.5762], ["Ga", 0.4969, 0.9977, 0.5891], ["Ga", 0.6696, 0.3271, 0.5898], ["Ga", 0.8285, 0.6607, 0.5878], ["Ga", 0.8249, 0.1488, 0.589], ["N", 0.163, 0.665, 0.5738], ["N", 0.3302, 0.9978, 0.5756], ["N", 0.1677, 0.1688, 0.5767], ["N", 0.3296, 0.4975, 0.5726], ["N", 0.502, 0.8338, 0.5736], ["N", 0.5046, 0.3372, 0.5763], ["N", 0.6666, 0.6649, 0.5726], ["N", 0.8451, 0.9996, 0.5721], ["N", 0.664, 0.161, 0.5745], ["N", 0.8293, 0.4951, 0.5737], ["N", 0.9984, 0.829, 0.5758], ["N", 0.9901, 0.323, 0.5743], ["Ga", 0.1673, 0.6689, 0.5322], ["Ga", 0.3327, 0.0002, 0.5342], ["Ga", 0.1671, 0.1666, 0.5347], ["Ga", 0.3328, 0.4988, 0.5325], ["Ga", 0.498, 0.8343, 0.5319], ["Ga", 0.5003, 0.333, 0.5343], ["Ga", 0.6665, 0.6634, 0.5316], ["Ga", 0.8386, 0.0035, 0.5315], ["Ga", 0.6663, 0.1662, 0.5337], ["Ga", 0.8305, 0.4989, 0.5323], ["Ga", 0.0003, 0.8338, 0.5344], ["Ga", 0.9992, 0.3298, 0.5326], ["N", 0.0, 0.5, 0.5197], ["N", 0.1667, 0.8333, 0.5197], ["N", 0.0, 0.0, 0.5197], ["N", 0.1667, 0.3333, 0.5197], ["N", 0.3333, 0.6667, 0.5197], ["N", 0.3333, 0.1667, 0.5197], ["N", 0.5, 0.5, 0.5197], ["N", 0.6667, 0.8333, 0.5197], ["N", 0.5, 0.0, 0.5197], ["N", 0.6667, 0.3333, 0.5197], ["N", 0.8333, 0.6667, 0.5197], ["N", 0.8333, 0.1667, 0.5197], ["Ga", 0.0, 0.5, 0.4787], ["Ga", 0.1667, 0.8333, 0.4787], ["Ga", 0.0, 0.0, 0.4787], ["Ga", 0.1667, 0.3333, 0.4787], ["Ga", 0.3333, 0.6667, 0.4787], ["Ga", 0.3333, 0.1667, 0.4787], ["Ga", 0.5, 0.5, 0.4787], ["Ga", 0.6667, 0.8333, 0.4787], ["Ga", 0.5, 0.0, 0.4787], ["Ga", 0.6667, 0.3333, 0.4787], ["Ga", 0.8333, 0.6667, 0.4787], ["Ga", 0.8333, 0.1667, 0.4787], ["N", 0.1667, 0.6667, 0.4653], ["N", 0.3333, 1.0, 0.4653], ["N", 0.1667, 0.1667, 0.4653], ["N", 0.3333, 0.5, 0.4653], ["N", 0.5, 0.8333, 0.4653], ["N", 0.5, 0.3333, 0.4653], ["N", 0.6667, 0.6667, 0.4653], ["N", 0.8333, 1.0, 0.4653], ["N", 0.6667, 0.1667, 0.4653], ["N", 0.8333, 0.5, 0.4653], ["N", 0.0, 0.8333, 0.4653], ["N", 1.0, 0.3333, 0.4653], ["Ga", 0.1667, 0.6667, 0.4244], ["Ga", 0.3333, 1.0, 0.4244], ["Ga", 0.1667, 0.1667, 0.4244], ["Ga", 0.3333, 0.5, 0.4244], ["Ga", 0.5, 0.8333, 0.4244], ["Ga", 0.5, 0.3333, 0.4244], ["Ga", 0.6667, 0.6667, 0.4244], ["Ga", 0.8333, 1.0, 0.4244], ["Ga", 0.6667, 0.1667, 0.4244], ["Ga", 0.8333, 0.5, 0.4244], ["Ga", 0.0, 0.8333, 0.4244], ["Ga", 1.0, 0.3333, 0.4244], ["N", 0.0, 0.5, 0.411], ["N", 0.1667, 0.8333, 0.411], ["N", 0.0, 0.0, 0.411], ["N", 0.1667, 0.3333, 0.411], ["N", 0.3333, 0.6667, 0.411], ["N", 0.3333, 0.1667, 0.411], ["N", 0.5, 0.5, 0.411], ["N", 0.6667, 0.8333, 0.411], ["N", 0.5, 0.0, 0.411], ["N", 0.6667, 0.3333, 0.411], ["N", 0.8333, 0.6667, 0.411], ["N", 0.8333, 0.1667, 0.411], ["Ga", 0.0, 0.5, 0.37], ["Ga", 0.1667, 0.8333, 0.37], ["Ga", 0.0, 0.0, 0.37], ["Ga", 0.1667, 0.3333, 0.37], ["Ga", 0.3333, 0.6667, 0.37], ["Ga", 0.3333, 0.1667, 0.37], ["Ga", 0.5, 0.5, 0.37], ["Ga", 0.6667, 0.8333, 0.37], ["Ga", 0.5, 0.0, 0.37], ["Ga", 0.6667, 0.3333, 0.37], ["Ga", 0.8333, 0.6667, 0.37], ["Ga", 0.8333, 0.1667, 0.37], ["N", 0.1667, 0.6667, 0.3566], ["N", 0.3333, 1.0, 0.3566], ["N", 0.1667, 0.1667, 0.3566], ["N", 0.3333, 0.5, 0.3566], ["N", 0.5, 0.8333, 0.3566], ["N", 0.5, 0.3333, 0.3566], ["N", 0.6667, 0.6667, 0.3566], ["N", 0.8333, 1.0, 0.3566], ["N", 0.6667, 0.1667, 0.3566], ["N", 0.8333, 0.5, 0.3566], ["N", 0.0, 0.8333, 0.3566], ["N", 1.0, 0.3333, 0.3566], ["H", 0.3333, 1.0, 0.3352], ["H", 0.1667, 0.1667, 0.3352], ["H", 0.3333, 0.5, 0.3352], ["H", 0.5, 0.8333, 0.3352], ["H", 0.6667, 0.6667, 0.3352], ["H", 0.6667, 0.1667, 0.3352], ["H", 0.8333, 0.5, 0.3352], ["H", 0.0, 0.8333, 0.3352], ["H", 1.0, 0.3333, 0.3352], ["Ga", 0.0038, 0.5018, 0.9982], ["Ga", 0.1693, 0.8339, 0.0041], ["Ga", 0.0086, 0.9989, 0.9991], ["Ga", 0.1676, 0.3312, 0.0112], ["Ga", 0.3347, 0.6718, 0.9987], ["Ga", 0.3403, 0.1788, 0.9989], ["Ga", 0.5115, 0.5032, 0.9984], ["Ga", 0.6692, 0.8355, 0.0003], ["Ga", 0.4935, 0.0058, 0.9989], ["Ga", 0.6754, 0.3387, 0.9948], ["Ga", 0.8378, 0.6701, 0.9988], ["Ga", 0.8312, 0.1639, 0.0079], ["N", 0.1687, 0.6621, 0.0145], ["N", 0.3336, 0.0093, 0.0144], ["N", 0.1695, 0.1659, 0.0149], ["N", 0.3378, 0.501, 0.0123], ["N", 0.5015, 0.8392, 0.0123], ["N", 0.511, 0.3383, 0.0124], ["N", 0.6703, 0.6698, 0.0134], ["N", 0.8402, 0.0015, 0.0133], ["N", 0.6669, 0.1694, 0.0123], ["N", 0.8371, 0.5008, 0.0121], ["N", 0.9997, 0.8335, 0.0147], ["N", 0.9995, 0.3334, 0.0136], ["Ga", 0.1669, 0.6655, 0.0547], ["Ga", 0.3338, 0.0017, 0.0547], ["Ga", 0.1673, 0.1626, 0.0559], ["Ga", 0.3384, 0.5045, 0.055], ["Ga", 0.5002, 0.8346, 0.0537], ["Ga", 0.5021, 0.3341, 0.0534], ["Ga", 0.6679, 0.6667, 0.0541], ["Ga", 0.8343, 0.9977, 0.0551], ["Ga", 0.6635, 0.1675, 0.0545], ["Ga", 0.8329, 0.5, 0.0532], ["Ga", 0.9989, 0.8322, 0.0548], ["Ga", 0.9988, 0.3355, 0.0564], ["N", 0.0, 0.5, 0.0678], ["N", 0.1667, 0.8333, 0.0678], ["N", 0.0, 0.0, 0.0678], ["N", 0.1667, 0.3333, 0.0678], ["N", 0.3333, 0.6667, 0.0678], ["N", 0.3333, 0.1667, 0.0678], ["N", 0.5, 0.5, 0.0678], ["N", 0.6667, 0.8333, 0.0678], ["N", 0.5, 0.0, 0.0678], ["N", 0.6667, 0.3333, 0.0678], ["N", 0.8333, 0.6667, 0.0678], ["N", 0.8333, 0.1667, 0.0678], ["Ga", 0.0, 0.5, 0.1088], ["Ga", 0.1667, 0.8333, 0.1088], ["Ga", 0.0, 0.0, 0.1088], ["Ga", 0.1667, 0.3333, 0.1088], ["Ga", 0.3333, 0.6667, 0.1088], ["Ga", 0.3333, 0.1667, 0.1088], ["Ga", 0.5, 0.5, 0.1088], ["Ga", 0.6667, 0.8333, 0.1088], ["Ga", 0.5, 0.0, 0.1088], ["Ga", 0.6667, 0.3333, 0.1088], ["Ga", 0.8333, 0.6667, 0.1088], ["Ga", 0.8333, 0.1667, 0.1088], ["N", 0.1667, 0.6667, 0.1222], ["N", 0.3333, 1.0, 0.1222], ["N", 0.1667, 0.1667, 0.1222], ["N", 0.3333, 0.5, 0.1222], ["N", 0.5, 0.8333, 0.1222], ["N", 0.5, 0.3333, 0.1222], ["N", 0.6667, 0.6667, 0.1222], ["N", 0.8333, 1.0, 0.1222], ["N", 0.6667, 0.1667, 0.1222], ["N", 0.8333, 0.5, 0.1222], ["N", 0.0, 0.8333, 0.1222], ["N", 1.0, 0.3333, 0.1222], ["Ga", 0.1667, 0.6667, 0.1631], ["Ga", 0.3333, 1.0, 0.1631], ["Ga", 0.1667, 0.1667, 0.1631], ["Ga", 0.3333, 0.5, 0.1631], ["Ga", 0.5, 0.8333, 0.1631], ["Ga", 0.5, 0.3333, 0.1631], ["Ga", 0.6667, 0.6667, 0.1631], ["Ga", 0.8333, 1.0, 0.1631], ["Ga", 0.6667, 0.1667, 0.1631], ["Ga", 0.8333, 0.5, 0.1631], ["Ga", 0.0, 0.8333, 0.1631], ["Ga", 1.0, 0.3333, 0.1631], ["N", 0.0, 0.5, 0.1766], ["N", 0.1667, 0.8333, 0.1766], ["N", 0.0, 0.0, 0.1766], ["N", 0.1667, 0.3333, 0.1766], ["N", 0.3333, 0.6667, 0.1766], ["N", 0.3333, 0.1667, 0.1766], ["N", 0.5, 0.5, 0.1766], ["N", 0.6667, 0.8333, 0.1766], ["N", 0.5, 0.0, 0.1766], ["N", 0.6667, 0.3333, 0.1766], ["N", 0.8333, 0.6667, 0.1766], ["N", 0.8333, 0.1667, 0.1766], ["Ga", 0.0, 0.5, 0.2175], ["Ga", 0.1667, 0.8333, 0.2175], ["Ga", 0.0, 0.0, 0.2175], ["Ga", 0.1667, 0.3333, 0.2175], ["Ga", 0.3333, 0.6667, 0.2175], ["Ga", 0.3333, 0.1667, 0.2175], ["Ga", 0.5, 0.5, 0.2175], ["Ga", 0.6667, 0.8333, 0.2175], ["Ga", 0.5, 0.0, 0.2175], ["Ga", 0.6667, 0.3333, 0.2175], ["Ga", 0.8333, 0.6667, 0.2175], ["Ga", 0.8333, 0.1667, 0.2175], ["N", 0.1667, 0.6667, 0.2309], ["N", 0.3333, 1.0, 0.2309], ["N", 0.1667, 0.1667, 0.2309], ["N", 0.3333, 0.5, 0.2309], ["N", 0.5, 0.8333, 0.2309], ["N", 0.5, 0.3333, 0.2309], ["N", 0.6667, 0.6667, 0.2309], ["N", 0.8333, 1.0, 0.2309], ["N", 0.6667, 0.1667, 0.2309], ["N", 0.8333, 0.5, 0.2309], ["N", 0.0, 0.8333, 0.2309], ["N", 1.0, 0.3333, 0.2309], ["H", 0.3333, 1.0, 0.2523], ["H", 0.1667, 0.1667, 0.2523], ["H", 0.3333, 0.5, 0.2523], ["H", 0.5, 0.8333, 0.2523], ["H", 0.6667, 0.6667, 0.2523], ["H", 0.6667, 0.1667, 0.2523], ["H", 0.8333, 0.5, 0.2523], ["H", 0.0, 0.8333, 0.2523], ["H", 1.0, 0.3333, 0.2523], ["Mg", 0.0118, 0.6666, 0.9499], ["La", 0.2346, 0.9986, 0.9381], ["O", 0.6866, 0.4246, 0.6947], ["La", 0.1699, 0.2551, 0.8828], ["O", 0.3896, 0.3763, 0.6867], ["O", 0.3475, 0.8858, 0.7472], ["O", 0.6872, 0.5337, 0.898], ["La", 0.1854, 0.5779, 0.658], ["O", 0.1508, 0.3736, 0.6256], ["O", 0.8445, 0.6743, 0.9603], ["La", 0.5886, 0.4377, 0.6507], ["O", 0.6646, 0.0214, 0.7878], ["O", 0.4106, 0.7409, 0.679], ["O", 0.0512, 0.2745, 0.9233], ["O", 0.5829, 0.5153, 0.7408], ["O", 0.0098, 0.9922, 0.6301], ["O", 0.069, 0.3568, 0.683], ["La", 0.8846, 0.0121, 0.9293], ["O", 0.314, 0.5973, 0.853], ["La", 0.1856, 0.1727, 0.7908], ["La", 0.1799, 0.219, 0.6526], ["La", 0.5011, 0.9631, 0.709], ["O", 0.3511, 0.1775, 0.6292], ["O", 0.7271, 0.0848, 0.9189], ["O", 0.6382, 0.8527, 0.7249], ["La", 0.574, 0.5143, 0.7924], ["O", 0.843, 0.3939, 0.813], ["La", 0.0148, 0.7735, 0.8039], ["La", 0.7429, 0.8825, 0.7686], ["O", 0.7151, 0.7869, 0.9089], ["La", 0.8308, 0.9751, 0.6934], ["La", 0.2966, 0.0464, 0.8523], ["O", 0.7979, 0.6245, 0.6253], ["O", 0.0762, 0.0918, 0.6927], ["O", 0.9201, 0.8124, 0.7067], ["La", 0.5107, 0.8726, 0.9366], ["La", 0.0484, 0.4198, 0.8277], ["O", 0.0889, 0.7632, 0.9151], ["O", 0.547, 0.4628, 0.8418], ["O", 0.9977, 0.5951, 0.6764], ["O", 0.3334, 0.0097, 0.6867], ["O", 0.1697, 0.8179, 0.9671], ["La", 0.1806, 0.6359, 0.7551], ["Mg", 0.3315, 0.9977, 0.6448], ["O", 0.4649, 0.0152, 0.9613], ["O", 0.3687, 0.4523, 0.9065], ["La", 0.4811, 0.2928, 0.7246], ["O", 0.1645, 0.8268, 0.6294], ["O", 0.2854, 0.5258, 0.7329], ["Mg", 0.6846, 0.6791, 0.9441], ["La", 0.1964, 0.6915, 0.8818], ["O", 0.9992, 0.0006, 0.8884], ["La", 0.8877, 0.9826, 0.8422], ["O", 0.4177, 0.8929, 0.8943], ["O", 0.6337, 0.8548, 0.8499], ["O", 0.1711, 0.1679, 0.8397], ["La", 0.5461, 0.6206, 0.873], ["La", 0.6381, 0.0593, 0.8704], ["Mg", 0.6693, 0.1361, 0.6413], ["O", 0.3361, 0.2196, 0.9614], ["La", 0.857, 0.3581, 0.6922], ["O", 0.3362, 0.6831, 0.6227], ["La", 0.7404, 0.4404, 0.8539], ["O", 0.6885, 0.313, 0.6283], ["O", 0.1311, 0.8209, 0.8557], ["O", 0.0416, 0.013, 0.9617], ["O", 0.8927, 0.1185, 0.7374], ["La", 0.4591, 0.0649, 0.7825], ["La", 0.4322, 0.7782, 0.8194], ["O", 0.9358, 0.4474, 0.738], ["O", 0.1749, 0.6517, 0.8035], ["O", 0.5179, 0.5139, 0.9597], ["O", 0.8396, 0.7142, 0.8439], ["La", 0.5593, 0.7926, 0.6391], ["O", 0.4762, 0.0188, 0.8334], ["O", 0.6559, 0.2665, 0.8886], ["O", 0.0066, 0.4908, 0.9597], ["O", 0.6037, 0.1772, 0.7403], ["O", 0.7731, 0.0634, 0.6231], ["O", 0.7045, 0.1076, 0.6806], ["O", 0.9586, 0.9698, 0.7973], ["La", 0.835, 0.6109, 0.7325], ["O", 0.236, 0.1611, 0.7423], ["O", 0.9051, 0.1871, 0.856], ["O", 0.689, 0.3319, 0.9565], ["La", 0.4939, 0.6184, 0.708], ["O", 0.6881, 0.8478, 0.9623], ["La", 0.8614, 0.3347, 0.9211], ["La", 0.1547, 0.9492, 0.7206], ["La", 0.9091, 0.7511, 0.889], ["O", 0.4891, 0.9889, 0.628], ["O", 0.3435, 0.6573, 0.9603], ["La", 0.1293, 0.2892, 0.7237], ["O", 0.3142, 0.1617, 0.8976], ["O", 0.9628, 0.4966, 0.8782], ["O", 0.0536, 0.7535, 0.7536], ["O", 0.5018, 0.5501, 0.6247], ["O", 0.0646, 0.3187, 0.787], ["O", 0.6835, 0.7468, 0.6716], ["O", 0.7963, 0.6771, 0.7782], ["La", 0.2711, 0.4294, 0.9479], ["La", 0.9567, 0.7735, 0.6551], ["O", 0.5314, 0.6989, 0.7899], ["La", 0.8274, 0.2465, 0.7685], ["La", 0.5301, 0.3364, 0.9234], ["O", 0.2322, 0.9919, 0.8029], ["O", 0.4499, 0.2713, 0.7821]]}, "structure_after_r2scan": {"lattice_angstrom": [[9.567, 5.524, 0.0], [-9.567, 5.524, 0.0], [0.0, 0.0, 47.757]], "sites_fractional": [["Ga", 0.9961, 0.4956, 0.5808], ["Ga", 0.1644, 0.8333, 0.5906], ["Ga", 0.0012, 0.9964, 0.5912], ["Ga", 0.1635, 0.3369, 0.5889], ["Ga", 0.3257, 0.6599, 0.5872], ["Ga", 0.3361, 0.1709, 0.5901], ["Ga", 0.496, 0.5083, 0.5872], ["Ga", 0.675, 0.8423, 0.5791], ["Ga", 0.4947, 0.9979, 0.5887], ["Ga", 0.6686, 0.3282, 0.5896], ["Ga", 0.8273, 0.6616, 0.5877], ["Ga", 0.8228, 0.1483, 0.5879], ["N", 0.1621, 0.6663, 0.574], ["N", 0.3295, 0.9999, 0.575], ["N", 0.1667, 0.1681, 0.5762], ["N", 0.327, 0.4978, 0.5727], ["N", 0.4988, 0.8318, 0.5743], ["N", 0.5042, 0.3393, 0.576], ["N", 0.667, 0.6695, 0.5727], ["N", 0.8457, 0.0008, 0.5714], ["N", 0.6623, 0.1618, 0.5739], ["N", 0.8293, 0.4957, 0.5737], ["N", 0.9972, 0.8291, 0.5754], ["N", 0.9895, 0.3242, 0.5745], ["Ga", 0.1673, 0.669, 0.5328], ["Ga", 0.3324, 0.0005, 0.5342], ["Ga", 0.1668, 0.1664, 0.5349], ["Ga", 0.3323, 0.4992, 0.5329], ["Ga", 0.4982, 0.8337, 0.5328], ["Ga", 0.5002, 0.3333, 0.5345], ["Ga", 0.6668, 0.6654, 0.5322], ["Ga", 0.8377, 0.0022, 0.5317], ["Ga", 0.6658, 0.1663, 0.5336], ["Ga", 0.8309, 0.4991, 0.5327], ["Ga", 0.0001, 0.8338, 0.5345], ["Ga", 0.999, 0.3303, 0.533], ["N", 0.0, 0.5, 0.5197], ["N", 0.1667, 0.8333, 0.5197], ["N", 0.0, 0.0, 0.5197], ["N", 0.1667, 0.3333, 0.5197], ["N", 0.3333, 0.6667, 0.5197], ["N", 0.3333, 0.1667, 0.5197], ["N", 0.5, 0.5, 0.5197], ["N", 0.6667, 0.8333, 0.5197], ["N", 0.5, 0.0, 0.5197], ["N", 0.6667, 0.3333, 0.5197], ["N", 0.8333, 0.6667, 0.5197], ["N", 0.8333, 0.1667, 0.5197], ["Ga", 0.0, 0.5, 0.4787], ["Ga", 0.1667, 0.8333, 0.4787], ["Ga", 0.0, 0.0, 0.4787], ["Ga", 0.1667, 0.3333, 0.4787], ["Ga", 0.3333, 0.6667, 0.4787], ["Ga", 0.3333, 0.1667, 0.4787], ["Ga", 0.5, 0.5, 0.4787], ["Ga", 0.6667, 0.8333, 0.4787], ["Ga", 0.5, 0.0, 0.4787], ["Ga", 0.6667, 0.3333, 0.4787], ["Ga", 0.8333, 0.6667, 0.4787], ["Ga", 0.8333, 0.1667, 0.4787], ["N", 0.1667, 0.6667, 0.4653], ["N", 0.3333, 1.0, 0.4653], ["N", 0.1667, 0.1667, 0.4653], ["N", 0.3333, 0.5, 0.4653], ["N", 0.5, 0.8333, 0.4653], ["N", 0.5, 0.3333, 0.4653], ["N", 0.6667, 0.6667, 0.4653], ["N", 0.8333, 1.0, 0.4653], ["N", 0.6667, 0.1667, 0.4653], ["N", 0.8333, 0.5, 0.4653], ["N", 0.0, 0.8333, 0.4653], ["N", 1.0, 0.3333, 0.4653], ["Ga", 0.1667, 0.6667, 0.4244], ["Ga", 0.3333, 1.0, 0.4244], ["Ga", 0.1667, 0.1667, 0.4244], ["Ga", 0.3333, 0.5, 0.4244], ["Ga", 0.5, 0.8333, 0.4244], ["Ga", 0.5, 0.3333, 0.4244], ["Ga", 0.6667, 0.6667, 0.4244], ["Ga", 0.8333, 1.0, 0.4244], ["Ga", 0.6667, 0.1667, 0.4244], ["Ga", 0.8333, 0.5, 0.4244], ["Ga", 0.0, 0.8333, 0.4244], ["Ga", 1.0, 0.3333, 0.4244], ["N", 0.0, 0.5, 0.411], ["N", 0.1667, 0.8333, 0.411], ["N", 0.0, 0.0, 0.411], ["N", 0.1667, 0.3333, 0.411], ["N", 0.3333, 0.6667, 0.411], ["N", 0.3333, 0.1667, 0.411], ["N", 0.5, 0.5, 0.411], ["N", 0.6667, 0.8333, 0.411], ["N", 0.5, 0.0, 0.411], ["N", 0.6667, 0.3333, 0.411], ["N", 0.8333, 0.6667, 0.411], ["N", 0.8333, 0.1667, 0.411], ["Ga", 0.0, 0.5, 0.37], ["Ga", 0.1667, 0.8333, 0.37], ["Ga", 0.0, 0.0, 0.37], ["Ga", 0.1667, 0.3333, 0.37], ["Ga", 0.3333, 0.6667, 0.37], ["Ga", 0.3333, 0.1667, 0.37], ["Ga", 0.5, 0.5, 0.37], ["Ga", 0.6667, 0.8333, 0.37], ["Ga", 0.5, 0.0, 0.37], ["Ga", 0.6667, 0.3333, 0.37], ["Ga", 0.8333, 0.6667, 0.37], ["Ga", 0.8333, 0.1667, 0.37], ["N", 0.1667, 0.6667, 0.3566], ["N", 0.3333, 1.0, 0.3566], ["N", 0.1667, 0.1667, 0.3566], ["N", 0.3333, 0.5, 0.3566], ["N", 0.5, 0.8333, 0.3566], ["N", 0.5, 0.3333, 0.3566], ["N", 0.6667, 0.6667, 0.3566], ["N", 0.8333, 1.0, 0.3566], ["N", 0.6667, 0.1667, 0.3566], ["N", 0.8333, 0.5, 0.3566], ["N", 0.0, 0.8333, 0.3566], ["N", 1.0, 0.3333, 0.3566], ["H", 0.3333, 1.0, 0.3352], ["H", 0.1667, 0.1667, 0.3352], ["H", 0.3333, 0.5, 0.3352], ["H", 0.5, 0.8333, 0.3352], ["H", 0.6667, 0.6667, 0.3352], ["H", 0.6667, 0.1667, 0.3352], ["H", 0.8333, 0.5, 0.3352], ["H", 0.0, 0.8333, 0.3352], ["H", 1.0, 0.3333, 0.3352], ["Ga", 0.0029, 0.5006, 0.9983], ["Ga", 0.1696, 0.8374, 0.0035], ["Ga", 0.0034, 0.9984, 0.9991], ["Ga", 0.1674, 0.3299, 0.0107], ["Ga", 0.3321, 0.6701, 0.9993], ["Ga", 0.3378, 0.1746, 0.9982], ["Ga", 0.5081, 0.5008, 0.9974], ["Ga", 0.6666, 0.8318, 0.9985], ["Ga", 0.4932, 0.007, 0.9987], ["Ga", 0.6745, 0.3371, 0.9957], ["Ga", 0.8379, 0.6699, 0.997], ["Ga", 0.8303, 0.1632, 0.0074], ["N", 0.1667, 0.664, 0.0144], ["N", 0.3339, 0.0094, 0.0148], ["N", 0.1674, 0.1639, 0.0149], ["N", 0.3368, 0.5003, 0.0128], ["N", 0.5011, 0.8384, 0.0121], ["N", 0.5081, 0.3366, 0.0122], ["N", 0.6697, 0.6675, 0.0124], ["N", 0.8349, 0.9986, 0.0133], ["N", 0.6668, 0.169, 0.0131], ["N", 0.8373, 0.5019, 0.012], ["N", 0.9973, 0.8331, 0.0143], ["N", 0.9992, 0.3325, 0.0139], ["Ga", 0.1666, 0.6661, 0.0545], ["Ga", 0.3338, 0.0017, 0.0546], ["Ga", 0.1672, 0.1624, 0.0555], ["Ga", 0.3383, 0.5041, 0.0547], ["Ga", 0.5006, 0.8349, 0.0532], ["Ga", 0.5016, 0.3339, 0.053], ["Ga", 0.668, 0.6665, 0.0532], ["Ga", 0.8333, 0.9971, 0.0547], ["Ga", 0.6635, 0.1674, 0.0544], ["Ga", 0.833, 0.5007, 0.0529], ["Ga", 0.9983, 0.8318, 0.0543], ["Ga", 0.9988, 0.3353, 0.0561], ["N", 0.0, 0.5, 0.0678], ["N", 0.1667, 0.8333, 0.0678], ["N", 0.0, 0.0, 0.0678], ["N", 0.1667, 0.3333, 0.0678], ["N", 0.3333, 0.6667, 0.0678], ["N", 0.3333, 0.1667, 0.0678], ["N", 0.5, 0.5, 0.0678], ["N", 0.6667, 0.8333, 0.0678], ["N", 0.5, 0.0, 0.0678], ["N", 0.6667, 0.3333, 0.0678], ["N", 0.8333, 0.6667, 0.0678], ["N", 0.8333, 0.1667, 0.0678], ["Ga", 0.0, 0.5, 0.1088], ["Ga", 0.1667, 0.8333, 0.1088], ["Ga", 0.0, 0.0, 0.1088], ["Ga", 0.1667, 0.3333, 0.1088], ["Ga", 0.3333, 0.6667, 0.1088], ["Ga", 0.3333, 0.1667, 0.1088], ["Ga", 0.5, 0.5, 0.1088], ["Ga", 0.6667, 0.8333, 0.1088], ["Ga", 0.5, 0.0, 0.1088], ["Ga", 0.6667, 0.3333, 0.1088], ["Ga", 0.8333, 0.6667, 0.1088], ["Ga", 0.8333, 0.1667, 0.1088], ["N", 0.1667, 0.6667, 0.1222], ["N", 0.3333, 1.0, 0.1222], ["N", 0.1667, 0.1667, 0.1222], ["N", 0.3333, 0.5, 0.1222], ["N", 0.5, 0.8333, 0.1222], ["N", 0.5, 0.3333, 0.1222], ["N", 0.6667, 0.6667, 0.1222], ["N", 0.8333, 1.0, 0.1222], ["N", 0.6667, 0.1667, 0.1222], ["N", 0.8333, 0.5, 0.1222], ["N", 0.0, 0.8333, 0.1222], ["N", 1.0, 0.3333, 0.1222], ["Ga", 0.1667, 0.6667, 0.1631], ["Ga", 0.3333, 1.0, 0.1631], ["Ga", 0.1667, 0.1667, 0.1631], ["Ga", 0.3333, 0.5, 0.1631], ["Ga", 0.5, 0.8333, 0.1631], ["Ga", 0.5, 0.3333, 0.1631], ["Ga", 0.6667, 0.6667, 0.1631], ["Ga", 0.8333, 1.0, 0.1631], ["Ga", 0.6667, 0.1667, 0.1631], ["Ga", 0.8333, 0.5, 0.1631], ["Ga", 0.0, 0.8333, 0.1631], ["Ga", 1.0, 0.3333, 0.1631], ["N", 0.0, 0.5, 0.1766], ["N", 0.1667, 0.8333, 0.1766], ["N", 0.0, 0.0, 0.1766], ["N", 0.1667, 0.3333, 0.1766], ["N", 0.3333, 0.6667, 0.1766], ["N", 0.3333, 0.1667, 0.1766], ["N", 0.5, 0.5, 0.1766], ["N", 0.6667, 0.8333, 0.1766], ["N", 0.5, 0.0, 0.1766], ["N", 0.6667, 0.3333, 0.1766], ["N", 0.8333, 0.6667, 0.1766], ["N", 0.8333, 0.1667, 0.1766], ["Ga", 0.0, 0.5, 0.2175], ["Ga", 0.1667, 0.8333, 0.2175], ["Ga", 0.0, 0.0, 0.2175], ["Ga", 0.1667, 0.3333, 0.2175], ["Ga", 0.3333, 0.6667, 0.2175], ["Ga", 0.3333, 0.1667, 0.2175], ["Ga", 0.5, 0.5, 0.2175], ["Ga", 0.6667, 0.8333, 0.2175], ["Ga", 0.5, 0.0, 0.2175], ["Ga", 0.6667, 0.3333, 0.2175], ["Ga", 0.8333, 0.6667, 0.2175], ["Ga", 0.8333, 0.1667, 0.2175], ["N", 0.1667, 0.6667, 0.2309], ["N", 0.3333, 1.0, 0.2309], ["N", 0.1667, 0.1667, 0.2309], ["N", 0.3333, 0.5, 0.2309], ["N", 0.5, 0.8333, 0.2309], ["N", 0.5, 0.3333, 0.2309], ["N", 0.6667, 0.6667, 0.2309], ["N", 0.8333, 1.0, 0.2309], ["N", 0.6667, 0.1667, 0.2309], ["N", 0.8333, 0.5, 0.2309], ["N", 0.0, 0.8333, 0.2309], ["N", 1.0, 0.3333, 0.2309], ["H", 0.3333, 1.0, 0.2523], ["H", 0.1667, 0.1667, 0.2523], ["H", 0.3333, 0.5, 0.2523], ["H", 0.5, 0.8333, 0.2523], ["H", 0.6667, 0.6667, 0.2523], ["H", 0.6667, 0.1667, 0.2523], ["H", 0.8333, 0.5, 0.2523], ["H", 0.0, 0.8333, 0.2523], ["H", 1.0, 0.3333, 0.2523], ["Mg", 0.0278, 0.6678, 0.95], ["La", 0.1927, 0.9995, 0.9346], ["O", 0.674, 0.4236, 0.6934], ["La", 0.1546, 0.2499, 0.882], ["O", 0.3784, 0.3759, 0.6841], ["O", 0.3238, 0.8856, 0.745], ["O", 0.6573, 0.527, 0.9032], ["La", 0.1842, 0.5538, 0.6633], ["O", 0.1464, 0.3633, 0.6257], ["O", 0.8497, 0.6722, 0.9581], ["La", 0.5775, 0.4369, 0.6498], ["O", 0.6389, 0.0258, 0.7862], ["O", 0.4112, 0.7574, 0.6798], ["O", 0.0411, 0.267, 0.924], ["O", 0.546, 0.4949, 0.7408], ["O", 0.9995, 0.9881, 0.6295], ["O", 0.0368, 0.3216, 0.6813], ["La", 0.8692, 0.0046, 0.9256], ["O", 0.2759, 0.5621, 0.8475], ["La", 0.1592, 0.1496, 0.7919], ["La", 0.1652, 0.2057, 0.6535], ["La", 0.4945, 0.9637, 0.7098], ["O", 0.3487, 0.1822, 0.6288], ["O", 0.7044, 0.0713, 0.9205], ["O", 0.6327, 0.8458, 0.7267], ["La", 0.5337, 0.5017, 0.7923], ["O", 0.8402, 0.393, 0.8146], ["La", 0.9915, 0.748, 0.8025], ["La", 0.7053, 0.8685, 0.7733], ["O", 0.719, 0.7881, 0.9049], ["La", 0.8198, 0.9685, 0.694], ["La", 0.2658, 0.0114, 0.8536], ["O", 0.7942, 0.6219, 0.6247], ["O", 0.0647, 0.0824, 0.6944], ["O", 0.91, 0.798, 0.7043], ["La", 0.4972, 0.8668, 0.9379], ["La", 0.0612, 0.431, 0.8206], ["O", 0.1093, 0.7633, 0.9149], ["O", 0.5542, 0.4799, 0.8419], ["O", 0.998, 0.5801, 0.6737], ["O", 0.3342, 0.0269, 0.6874], ["O", 0.1701, 0.8342, 0.9666], ["La", 0.162, 0.6352, 0.7497], ["Mg", 0.3293, 0.0032, 0.6455], ["O", 0.4705, 0.0238, 0.9618], ["O", 0.3235, 0.4863, 0.9039], ["La", 0.4593, 0.28, 0.7206], ["O", 0.1618, 0.8407, 0.6288], ["O", 0.2463, 0.5308, 0.719], ["Mg", 0.6777, 0.6626, 0.9404], ["La", 0.1947, 0.6489, 0.8862], ["O", 0.0246, 0.9724, 0.8947], ["La", 0.876, 0.9467, 0.8459], ["O", 0.4302, 0.8357, 0.8912], ["O", 0.6237, 0.8405, 0.845], ["O", 0.1406, 0.1417, 0.8411], ["La", 0.5357, 0.6256, 0.8739], ["La", 0.6292, 0.0405, 0.8707], ["Mg", 0.6621, 0.1313, 0.64], ["O", 0.3239, 0.213, 0.9614], ["La", 0.8392, 0.3437, 0.6922], ["O", 0.3172, 0.6734, 0.6243], ["La", 0.7231, 0.4239, 0.8534], ["O", 0.6839, 0.3106, 0.6278], ["O", 0.1601, 0.7758, 0.8531], ["O", 0.0186, 0.0147, 0.9617], ["O", 0.8725, 0.1364, 0.7335], ["La", 0.4362, 0.0607, 0.783], ["La", 0.3937, 0.7701, 0.8211], ["O", 0.9125, 0.4481, 0.7372], ["O", 0.1568, 0.64, 0.7979], ["O", 0.51, 0.5066, 0.9588], ["O", 0.8571, 0.7153, 0.8467], ["La", 0.5442, 0.7946, 0.6403], ["O", 0.4611, 0.0182, 0.8349], ["O", 0.645, 0.2548, 0.8884], ["O", 0.0137, 0.4891, 0.9601], ["O", 0.5892, 0.1809, 0.74], ["O", 0.7496, 0.043, 0.6198], ["O", 0.6896, 0.0952, 0.6787], ["O", 0.9284, 0.9533, 0.7984], ["La", 0.8064, 0.6023, 0.7329], ["O", 0.2228, 0.1525, 0.7437], ["O", 0.8854, 0.1351, 0.8692], ["O", 0.6931, 0.3306, 0.958], ["La", 0.4853, 0.6185, 0.7075], ["O", 0.6774, 0.833, 0.9605], ["La", 0.8493, 0.3221, 0.9216], ["La", 0.1419, 0.9421, 0.7207], ["La", 0.9044, 0.7144, 0.8924], ["O", 0.4795, 0.9895, 0.6271], ["O", 0.3317, 0.6532, 0.9614], ["La", 0.1128, 0.2828, 0.7246], ["O", 0.3151, 0.1761, 0.8979], ["O", 0.9326, 0.4965, 0.8858], ["O", 0.0277, 0.7451, 0.7532], ["O", 0.501, 0.5578, 0.6235], ["O", 0.0665, 0.318, 0.7812], ["O", 0.6632, 0.7359, 0.6721], ["O", 0.7616, 0.6566, 0.78], ["La", 0.2567, 0.427, 0.9469], ["La", 0.955, 0.7616, 0.6552], ["O", 0.4839, 0.6872, 0.7881], ["La", 0.8055, 0.2447, 0.767], ["La", 0.5237, 0.3173, 0.9256], ["O", 0.2049, 0.967, 0.8044], ["O", 0.4199, 0.2574, 0.7888]]}, "definitions": "The barrier for holes is the channel's valence edge less the insulator's, and that for electrons is the insulator's conduction edge less the channel's. By our own rule, the glass's valence edge passes over one filled level for every 20 anions, which in oxides usually puts it 0.2 to 0.7 eV under the highest, and with nitrogen can put it further. Its conduction edge passes over up to as many empty levels that are spread over fewer than ten atoms.", "run_times": ["r²SCAN and HSE06 on the channel's crystal (4 atoms): 11 s on 16 vCPUs (Intel Xeon).", "melt, quench and vibrations of the glass with PET-MAD, 6 runs (93 atoms): 1,306 to 1,490 s each on 4 vCPUs (AMD EPYC, Intel Xeon).", "r²SCAN relaxation of the glass in the DFT code, 6 runs (93 atoms): 139 to 777 s each on 16 vCPUs (AMD EPYC).", "levels of the glass in the DFT code, once with HSE06 and twice with dielectric-dependent PBE0, 6 runs (93 atoms): 249 to 1,548 s each on 16 vCPUs (AMD EPYC, Intel Xeon).", "melt and quench of the insulator on the channel with PET-MAD, 10 runs (275 atoms): 1,322 to 2,074 s each on 16 vCPUs (AMD EPYC).", "r²SCAN relaxation of the stack in the DFT code, 10 runs (365 atoms): 658 to 1,052 s each on 16 vCPUs (AMD EPYC, Intel Xeon)."]}